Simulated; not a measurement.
{"formula": "RuIr2Sn7", "space_group": "Fmm2", "property": "Mössbauer parameters", "of": {"nucleus": "193Ir"}, "method": {"name": "r²SCAN", "program": "dft", "known_error": "These runs use's own PAW data, which differ from the ground state's."}, "notes": ["Spin–orbit coupling is left out, which can move the gradients at and beside Ir and Sn. In our tests it moved some heavy elements' by next to nothing, and Bi's in Bi₂Se₃ by over half."], "structure": {"cell": {"a": 9.432, "b": 13.29, "c": 13.302}, "sites": [["Ru", "8c", 0, 0.173, 0], ["Ir", "8c", 0, 0.1702, 0.3431], ["Ir", "8d", 0.1565, 0, 0.673], ["Sn", "8b", 0.25, 0.25, 0.4254], ["Sn", "8c", 0, 0.1246, 0.8001], ["Sn", "8c", 0, 0.1265, 0.5489], ["Sn", "8d", 0.1609, 0, 0.0088], ["Sn", "8d", 0.1642, 0, 0.3366], ["Sn", "16e", 0.1622, 0.1639, 0.171]], "relaxed_in": "r²SCAN", "starting_structure": "a guess, made by putting other elements into another crystal's structure, and relaxing or resizing it with learned potentials"}, "values": {"sites": {"Ir1": {"isomer_shift_mm_per_s": -0.71, "quadrupole_splitting_mm_per_s": -1.47, "Vzz_1e21_V_per_m2": -9.53, "asymmetry": 0.05, "Vzz_axis": "towards a neighbouring Ru"}, "Ir2": {"isomer_shift_mm_per_s": -0.76, "quadrupole_splitting_mm_per_s": -0.88, "Vzz_1e21_V_per_m2": -5.72, "asymmetry": 0.02, "Vzz_axis": "along a (towards a neighbouring Ir)"}}, "mean_isomer_shift_mm_per_s": -0.74}, "ground_state": {"method": "r²SCAN", "program": "dft", "energy_above_hull_meV_per_atom": 0, "magnetic_order": "none"}, "notes_on_the_results": {"notes": ["The parameters are for atoms at rest. Velocities are for the γ ray of 73 keV. The splitting has the sign of eQVzz, for the ground level's tabulated quadrupole moment Q of +751 mb (Stone, IAEA, INDC(NDS)-0833, 2021). A site's number counts its element's sites in the structure's order.", "By Löwdin's projections in the DFT code, Ir1's d orbitals hold 8.18 electrons, and dxy + dx²−y² − (dxz + dyz)/2 − dz² is −0.04, with z along the axis of Vzz; Ir2's d orbitals hold 8.18 electrons, and dxy + dx²−y² − (dxz + dyz)/2 − dz² is −0.03, with z along the axis of Vzz. These counts move charge from anions to cations, so they compare only between sites with like neighbours, and to about 0.03 electron. A positive imbalance makes Vzz more positive, but uneven p orbitals, which aren't counted, often outweigh it.", "The isomer shift is against Ir metal, from the density at the nucleus by a straight line that is fitted to the measured shifts of 7 sites. So few sites make the known error itself unsure, and five of them are complex ions, which we calculated in salts of our own choice."]}, "run_times": {"this_property": ["r²SCAN single point with electric field gradients (20 atoms, 8×8×8 k-mesh): 2.9 min on 16 vCPUs (Intel Xeon).", "r²SCAN single point with electric field gradients on a coarser k-mesh as a check (20 atoms, 6×6×6 k-mesh): 3.6 min on 4 vCPUs (Intel Xeon).", "r²SCAN single point (20 atoms, 6×6×6 k-mesh): 49 s on 16 vCPUs (Intel Xeon).", "Together these used 73 vCPU-minutes."]}}